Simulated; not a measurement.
{"step": "Ru(acac)2(CO)2* + O* → Ru(acac)(CO)2* + CH3C(O)2CHC(CH3)O*", "abbreviations": {"acac": "acetylacetonate, C5H7O2"}, "face": "Ru(10-11)", "about": "Part of a network of reactions for the thermal atomic layer deposition of Ru on itself. The slab was cut from the crystal at rev-vdW-DF2's lattice (a = 2.711, c = 4.276 Å), and is 6.5 Å thick, with its lowest 50% of atoms held. In rev-vdW-DF2 its surface energy is 10% above that of the lowest face that was tried, (0001). In rev-vdW-DF2's tests of this slab with Cl, CO and an adatom, a finer k-mesh than the energies' moved an energy of adsorption by up to 0.02 eV (1.0%), a wider cell (where the site was the same) by 0.008 eV (0.4%), and more held layers by 0.09 eV (4.8%), where the percentages are of those energies' mean size.", "method": "Plane-wave PAW DFT in our DFT code. rev-vdW-DF2 made the structures and vibrations, from starts that learned potentials proposed, and r²SCAN+rVV10, optB88-vdW and RPBE are single points on those structures. optB88-vdW is close kin to rev-vdW-DF2, so their agreement shows little, and RPBE has no dispersion, so it binds large fragments too weakly. A star marks what is adsorbed. Each fragment is alone in its cell on a clean face, where a film that grows is crowded and rough. Energies are electronic, with no zero-point energy unless they say so. The slab is Ru96, with its lowest 48 atoms held, in a cell of 1.59 nm² by 27.5 Å, with a dipole correction. Its k-mesh is 2×2 shifted for structures and 2×2 shifted for energies, which are extrapolated from a Gaussian smearing of 0.2 eV. Each energy had a search for lower electronic states. rev-vdW-DF2's also tested for a magnet, and the other methods have spin only where it found one. Wavenumbers are with the slab held still, so by the reduced mass the stretch of a bond to one of its atoms is too low, by up to about half where that atom is much the lighter. Reactants and products are each at their lowest found, and apart, from runs that aren't among those timed here. For a metal complex that any cycle doses, a whole silane, H2, O2, O3 and N2O, that is only among the forms in which it lands from the gas. Atoms count as bonded within 1.22 times the sum of their covalent radii plus 0.1 Å, and hollows of different stacking aren't told apart.", "search": "The learned potential PET-MAD began 64 scans, and refined the lowest, which it also tried at 24 other places. Another learned potential climbed from 32 copies of the lowest tops. A second search began from a low pose of Ru(acac)2(CO)2* that DFT had relaxed. DFT tried 3 of the lowest paths, and a lower one may exist. Moves between sites and conformers are taken to be faster than the step. One calculator jumped between all these structures, which is the likely cause of any warning on its trajectory's energy.", "known_errors": ["Against 15 barriers of small molecules on Ru, Rh, Ir and NiAl, derived from measurements (three are those of functionals that match molecular beams, one of them RPBE), the mean absolute error was 0.41 eV (46% of the mean size) in rev-vdW-DF2, 0.50 (55%) in r²SCAN+rVV10, 0.35 (39%) in optB88-vdW and 0.16 (18%) in RPBE. On average rev-vdW-DF2 put the 7 from the gas 0.56 eV (77%) too low, the 5 splittings on the surface 0.29 eV (31%) too low and the 3 recombinations 0.28 eV (22%) too high. In rev-vdW-DF2, 29 differences between them of over 0.2 eV (0.87 on average) were 58% off, and 86% had the right sign. So rev-vdW-DF2 missed our pass mark (0.2 eV and 25%, with differences under 50% off and 85% right in sign). RPBE met it. Trends between faces are barely tested. No measured case had a halogen, a precursor or a large ligand, or was on Mo or a silicide.", "In all 26 whole reactions that were checked against tabulated enthalpies (of metal halides, carbonyls and RuO₄), all four methods put the way from the gaseous precursor to the film too far uphill, by a mean 1.6 to 1.9 eV a molecule (47% to 57% of the mean size). Their spread doesn't show this error, and how it's shared among the steps is unknown.", "A random 162 steps were searched again on PET-MAD alone, about three times as hard and from another seed. In rev-vdW-DF2 its top was over 0.1 eV lower (about 14% of a typical barrier) in 24, and that much higher in 11. Only 10 of the lower ones were converged saddles that lead to the products, and those were at most 0.5 eV lower.", "As a test of the program alone, VASP made r²SCAN+rVV10 single points on the same structures for 1099 steps of smaller fragments without spin. Its barriers differed from our DFT code's by a mean 0.004 eV (0.6% of their mean size), and by at most 0.03."], "outcome": "The top is a saddle that was converged on DFT's forces, with a negative curvature along its mode. DFT relaxations from its two sides gave the structures before and after it. Those could stop at 0.05 eV/Å, so either may be a shelf and no true minimum. It's the highest point of a path of several stages, not all of which DFT followed.", "reaction_energy_eV": {"rev-vdW-DF2": -0.26, "r²SCAN+rVV10": -0.17, "optB88-vdW": -0.3, "RPBE": -0.71, "range": "0.54 eV, 150% of their mean size (0.13 eV without RPBE)", "signs": "agree"}, "in_rev-vdW-DF2": {"apart": {"Ru(acac)2(CO)2*": "Ru to 4 Ru; C to 1 Ru (×6); H to 1 Ru (×2); O to 1 Ru (×4); C to 2 Ru", "O*": "O to 3 Ru", "Ru(acac)(CO)2*": "Ru to 4 Ru; H to 1 Ru; C to 1 Ru (×4); O to 1 Ru", "CH3C(O)2CHC(CH3)O*": "C to 1 Ru (×2); O to 2 Ru (×3)"}, "along_the_path": {"before": {"eV_against_the_top_on_the_structures_mesh": -0.74, "parting_Ru1–O7_Å": 2.07, "forming_C6–O34_Å": 1.46, "bonded": "Ru to 4 Ru; O to 1 Ru (×3); C to 1 Ru (×5); O to 2 Ru (×2); C to 2 Ru"}, "top": {"eV_against_the_top_on_the_structures_mesh": 0.0, "parting_Ru1–O7_Å": 2.87, "forming_C6–O34_Å": 1.44, "bonded": "Ru to 4 Ru; C to 1 Ru (×5); O to 1 Ru (×3); C to 2 Ru (×2); O to 2 Ru (×2)"}, "after": {"eV_against_the_top_on_the_structures_mesh": -0.95, "parting_Ru1–O7_Å": 4.3, "forming_C6–O34_Å": 1.43, "bonded": "Ru to 4 Ru; O to 1 Ru (×5); C to 1 Ru (×5); H to 1 Ru; C to 2 Ru"}}, "at_the_top": {"bonds_to_the_slab_Å": {"Ru1–Ru(s)": [2.67, 2.72, 2.84, 2.96], "C6–Ru(s)": [2.49], "O7–Ru(s)": [2.08], "C8–Ru(s)": [2.29, 2.4], "C10–Ru(s)": [2.16], "O15–Ru(s)": [2.14, 2.26], "C20–Ru(s)": [2.19], "O21–Ru(s)": [2.04], "C22–Ru(s)": [2.37, 2.48], "C24–Ru(s)": [2.24], "O29–Ru(s)": [2.06], "C30–Ru(s)": [2.05], "O34–Ru(s)": [2.05, 2.24]}, "own_bonds_Å": {"C2–C6": 1.52, "C6–O7": 1.4, "C6–C8": 1.61, "C8–C10": 1.47, "C10–C11": 1.51, "C10–O15": 1.38, "C16–C20": 1.51, "Ru1–O21": 2.1, "C20–O21": 1.39, "C20–C22": 1.46, "C22–C24": 1.46, "C24–C25": 1.52, "Ru1–O29": 2.17, "C24–O29": 1.39, "Ru1–C30": 2.04, "C30–O31": 1.18, "C32–O33": 1.16, "C6–O34": 1.44}, "bader_charge_e": -2.42, "bader_charges_e": {"Ru1": 0.8, "C2": 0.04, "C6": 0.95, "O7": -0.99, "C8": -0.22, "C10": 0.44, "C11": 0.03, "O15": -1.0, "C16": 0.04, "C20": 0.4, "O21": -0.98, "C22": -0.14, "C24": 0.41, "C25": 0.03, "O29": -1.01, "C30": 0.74, "O31": -1.1, "C32": 0.91, "O33": -1.11, "O34": -0.95}, "work_function_eV": {"clean": 5.2, "with_it": 4.7}, "d_band_centre_of_the_bonded_atoms_when_clean_eV": -1.38, "largest_move_of_a_slab_atom_Å": 0.14, "wavenumbers_cm-1": "105i 43 61 69 83 99 107 122 131 144 148 156 166 175 183 205 211 218 228 233 238 247 256 275 278 283 306 334 338 342 368 379 387 397 412 434 446 451 456 486 495 501 514 524 532 552 583 614 640 699 749 775 802 808 833 861 931 934 956 980 985 996 1001 1024 1039 1039 1079 1122 1128 1180 1199 1214 1300 1335 1342 1342 1348 1368 1391 1409 1409 1415 1416 1420 1422 1428 1763 1948 2867 2907 2910 2927 2961 2971 2982 3006 3009 3022 3025 3038 3049 3055", "structure_Å": "Ru1 0.00 0.00 1.93; C2 3.62 0.16 3.78; H3 4.55 -0.20 4.23; H4 3.36 1.14 4.20; H5 2.83 -0.56 3.99; C6 3.78 0.28 2.27; O7 2.70 0.94 1.69; C8 5.19 0.99 1.92; H9 5.96 0.43 2.46; C10 5.47 2.43 1.96; C11 6.37 2.99 3.03; H12 6.73 3.98 2.75; H13 7.23 2.33 3.21; H14 5.80 3.08 3.98; O15 4.53 3.32 1.49; C16 -3.93 -1.36 3.09; H17 -4.50 -0.45 2.85; H18 -3.50 -1.23 4.10; H19 -4.61 -2.22 3.10; C20 -2.82 -1.54 2.08; O21 -2.07 -0.37 1.97; C22 -2.21 -2.86 1.96; H23 -2.80 -3.65 2.44; C24 -0.79 -3.18 1.88; C25 -0.27 -4.26 2.81; H26 -0.95 -5.13 2.85; H27 0.73 -4.61 2.50; H28 -0.16 -3.85 3.84; O29 0.15 -2.16 1.76; C30 -0.42 1.99 2.11; O31 -0.78 2.74 2.95; C32 0.37 0.12 3.78; O33 0.44 0.26 4.93; O34 3.97 -1.04 1.70; Ru(s) 2.03 0.36 -0.20; Ru(s) 0.31 -1.79 -0.25; Ru(s) -1.80 -0.10 -0.04; Ru(s) -0.01 2.01 0.10; Ru(s) 4.71 -0.17 0.00; Ru(s) 6.39 1.93 0.08; Ru(s) 5.50 4.45 -0.20; Ru(s) 3.72 2.40 -0.26; Ru(s) -3.49 -2.16 0.09; Ru(s) -1.40 -3.85 -0.17; Ru(s) 2.96 -2.16 0.04"}}, "notes": ["Whatever has over nine atoms other than H is in a wider cell than the rest. Each energy is taken against its own cell's clean slab."], "run_times": ["a search for a fragment's poses with the learned potential PET-MAD (129 atoms): 2,880 s on 16 vCPUs (AMD EPYC).", "a search for a step's saddles with the learned potential PET-MAD, 2 runs (130 atoms): 6,533 to 9,025 s each on 16 vCPUs (Intel Xeon).", "rev-vdW-DF2 search for a saddle and its ends in our DFT code, with the learned potential PET-MAD choosing the steps, 2 runs (130 atoms): 2,869 to 38,017 s each on 16 vCPUs (Intel Xeon).", "rev-vdW-DF2 relaxation of a slab in our DFT code (96 atoms): 107 s on 16 vCPUs (Intel Xeon).", "rev-vdW-DF2 single point on a slab in our DFT code, with a search for lower electronic states, 3 runs (96 to 130 atoms): 41 to 1,187 s each on 16 vCPUs (AMD EPYC, Intel Xeon).", "r²SCAN+rVV10 single point on a slab in our DFT code, with a search for lower electronic states, 2 runs (96 to 130 atoms): 284 to 335 s each on 16 vCPUs (AMD EPYC).", "optB88-vdW single point on a slab in our DFT code, with a search for lower electronic states, 2 runs (96 to 130 atoms): 58 to 82 s each on 16 vCPUs (AMD EPYC).", "RPBE single point on a slab in our DFT code, with a search for lower electronic states, 2 runs (96 to 130 atoms): 48 to 215 s each on 16 vCPUs (AMD EPYC, Intel Xeon).", "searches for saddles and their ends with a learned potential, and not DFT (130 atoms): 43 s on one shared H100.", "rev-vdW-DF2 force constants of an adsorbate by finite differences in our DFT code, 6 runs (130 atoms): 1,238 to 2,052 s each on 16 vCPUs (AMD EPYC, Intel Xeon)."]}